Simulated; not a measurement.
{"material": "LaPd₅ on GaN(10-10)", "family": "contacts to nitride semiconductors", "design": {"semiconductor": "GaN", "face": "(10-10)", "contact": "LaPd5"}, "name": "LaPd₅ on GaN(10-10)", "semiconductor": "GaN", "semiconductor_face": "(10-10)", "contact": "LaPd5", "contact_structure": "relaxed from COD 1522597", "contact_space_group": "P6/mmm", "spin": "none, so any magnetic order is left out", "terminating_element": null, "segregated_element": null, "method": "Periodic cells of alternating semiconductor and contact, each with two interfaces and its own orientation of the contact, which takes the strain. The learned potential PET-MAD chose each cell's endings and arrangement. Our DFT code then relaxed all but the semiconductor's middle in r²SCAN (PAW, 480 eV). A barrier joins r²SCAN's Fermi level to the bulk's HSE06 band edges through the electrostatic potential in that middle, with spin–orbit coupling in the valence edge. It and the interface energy are means of the cell's two interfaces. The interface energy is against the bulk semiconductor and the strained contact, whose strain energy is the learned potential's, at the chemical potentials given, which are in the middle of any range that is left free, and against the pure element for any added atoms. That with no reservoir has each cell at the potentials that favour it least, of those that the two crystals allow. A relaxation has settled once its forces are under 0.12 eV/Å and the next step promises under 0.03 eV, or once they are under 0.35 eV/Å and two steps have gained under 0.03 eV.", "check_against_measurements": {"summary": "This method failed its comparison with measurements on such contacts. Against published electron barriers of 13 contacts on GaN and AlN, it was 1.16 eV off (root mean square), though studies of n-type and p-type layers differ by more than that among themselves. Within one study, the difference between two contacts was 1.00 eV off, which is worse than the 0.42 eV of predicting none. AlGaN₂, BN, most compounds and interface energies are unchecked. That comparison came before the search was made to favour stoichiometric faces, and a rerun of most of its cases was still worse than predicting none. The calculated gaps of GaN and AlN are 3.15 and 5.61 eV, against a measured 3.43 (Liu et al., MRS Proceedings) and 6.02 (Physical Review B 82, 075208, 2010). So these values are this method's, and aren't known to be a real contact's.", "properties": {}}, "notes": ["every interface is clean and at 0 K; the search lets the outer 3 to 4 Å of each crystal mix, which for a reactive metal can take up most or all of the contact, as that may be only 11 Å thick", "the search is short and can miss the lowest arrangement, and the barriers have no image lowering or band bending", "the k-mesh is shifted to leave out the zone's centre, so states at a band's very edge aren't sampled; a negative barrier means that the Fermi level lies in the band, and its size is rough", "VASP supplied the band edges' small steps from the k-mesh to the true extrema, and the spin–orbit shift", "in choosing the cells, any more or less N than a stoichiometric face has was priced at whichever end of the semiconductor's range of chemical potentials favours it least"], "electron_barrier_eV": 1.31, "hole_barrier_eV": 1.85, "hse06_band_gap_eV": 3.15, "interface_energy_J_per_m2": 0.73, "interface_energy_with_no_reservoir_J_per_m2": 1.29, "values_are": "means over the cells", "cells_without_a_result": 0, "barrier_standard_error_eV": 0.14, "barrier_standard_error_is": "from the 0.27 eV by which such a contact's cells usually scatter", "chemical_potentials_against_the_elements_eV": {"Ga": -0.65, "N": -0.65, "La": -1.82, "Pd": -0.36}, "cells": [{"contact_face": "(10-11)", "contact_strains_percent": [-0.9, -2.8], "area_angstrom2": 66.2, "formula": "Ga64La12N64Pd39", "electron_barrier_eV": 1.1, "hole_barrier_eV": 2.05, "interface_energy_J_per_m2": 0.71, "k_mesh": [6, 2, 1], "largest_force_eV_per_angstrom": 0.086, "relaxation_settled": true, "thickest_mixed_layer_angstrom": 0.0, "contact_atoms": 51, "contact_atoms_over_3.6_angstrom_from_the_semiconductors": 35, "structure_from_the_learned_potential": {"lattice_angstrom": [[0.0, 5.194, 0.0], [-12.754, 0.0, 0.0], [0.67, 1.964, 37.238]], "species": ["Pd", "Pd", "Pd", "Pd", "Pd", "Pd", "Pd", "Pd", "Pd", "Pd", "Pd", "La", "La", "Pd", "La", "Ga", "N", "Ga", "N", "Ga", "Ga", "N", "N", "N", "N", "Ga", "N", "N", "Ga", "Ga", "Ga", "Ga", "Ga", "N", "Ga", "Ga", "N", "N", "N", "N", "N", "N", "N", "Ga", "Ga", "Ga", "Ga", "Ga", "N", "Ga", "N", "Ga", "N", "Ga", "N", "Ga", "N", "Ga", "N", "Ga", "N", "Ga", "N", "Ga", "N", "Ga", "N", "Ga", "N", "Ga", "N", "Ga", "N", "Ga", "N", "Ga", "N", "Ga", "N", "Ga", "N", "Ga", "N", "Ga", "N", "Ga", "N", "Ga", "N", "Ga", "N", "Ga", "N", "Ga", "N", "Ga", "N", "Ga", "N", "Ga", "N", "Ga", "N", "Ga", "N", "Ga", "N", "Ga", "N", "Ga", "N", "Ga", "Ga", "Ga", "Ga", "N", "N", "N", "N", "N", "Ga", "N", "N", "N", "Ga", "Ga", "Ga", "Ga", "Ga", "N", "Ga", "N", "Ga", "N", "N", "N", "Ga", "N", "N", "Ga", "N", "Ga", "Ga", "Pd", "La", "La", "La", "Pd", "Pd", "Pd", "Pd", "Pd", "Pd", "Pd", "Pd", "Pd", "Pd", "La", "La", "Pd", "Pd", "Pd", "Pd", "Pd", "Pd", "La", "La", "Pd", "Pd", "Pd", "Pd", "Pd", "Pd", "Pd", "Pd", "Pd", "Pd", "La", "La"], "cartesian_positions_angstrom": [[-10.527, 2.279, -15.86], [-3.583, 4.274, -15.278], [-3.727, 1.673, -15.175], [-9.544, 4.801, -14.972], [-12.063, 0.485, -14.354], [-5.887, 3.234, -14.4], [-8.53, 2.255, -14.056], [-1.962, 0.292, -13.517], [-4.667, 0.152, -12.847], [-7.52, 4.895, -12.972], [-9.944, 0.555, -12.346], [-10.993, 3.15, -12.448], [-2.924, 2.851, -12.224], [0.031, 0.71, -11.866], [-6.633, 2.331, -11.903], [-4.789, 5.13, -10.303], [-4.78, 3.152, -10.189], [-8.042, 5.104, -10.192], [-1.657, 3.226, -10.152], [-1.606, 5.159, -10.11], [-11.113, 5.208, -10.031], [-11.14, 3.268, -10.062], [-7.93, 3.193, -10.044], [-6.38, 0.628, -9.311], [-3.22, 0.623, -9.27], [-0.022, 2.63, -9.248], [-0.016, 0.674, -9.194], [-9.531, 0.645, -9.147], [-9.544, 2.591, -9.186], [-3.222, 2.58, -9.151], [-6.338, 2.596, -9.064], [-6.378, 5.202, -7.397], [-3.198, 5.189, -7.384], [-0.013, 3.234, -7.373], [-0.005, 5.184, -7.338], [-9.556, 5.179, -7.321], [-3.198, 3.232, -7.344], [-9.56, 3.229, -7.333], [-6.361, 3.247, -7.29], [-4.786, 0.641, -6.464], [-1.61, 0.639, -6.453], [-7.952, 0.639, -6.44], [-11.165, 0.638, -6.437], [-11.168, 2.597, -6.445], [-1.588, 2.596, -6.439], [-7.982, 2.594, -6.412], [-4.768, 2.594, -6.399], [-4.784, 0.004, -4.602], [-4.78, 3.242, -4.586], [-1.596, 0.002, -4.6], [-1.596, 3.237, -4.605], [-11.161, -0.001, -4.592], [-11.162, 3.236, -4.604], [-7.966, 0.001, -4.593], [-7.971, 3.24, -4.59], [-6.377, 2.599, -3.682], [-6.377, 0.642, -3.682], [-3.188, 2.599, -3.682], [-3.188, 0.642, -3.682], [0.0, 2.599, -3.682], [0.0, 0.642, -3.682], [-9.565, 2.599, -3.682], [-9.565, 0.642, -3.682], [-3.188, 0.002, -1.841], [-3.188, 3.239, -1.841], [0.0, 0.002, -1.841], [0.0, 3.239, -1.841], [-9.565, 0.002, -1.841], [-9.565, 3.239, -1.841], [-6.377, 0.002, -1.841], [-6.377, 3.239, -1.841], [-4.783, 2.599, -0.92], [-4.783, 0.642, -0.92], [-1.594, 2.599, -0.92], [-1.594, 0.642, -0.92], [-11.16, 2.599, -0.92], [-11.16, 0.642, -0.92], [-7.971, 2.599, -0.92], [-7.971, 0.642, -0.92], [-1.594, 0.002, 0.92], [-1.594, 3.239, 0.92], [-11.16, 0.002, 0.92], [-11.16, 3.239, 0.92], [-7.971, 0.002, 0.92], [-7.971, 3.239, 0.92], [-4.783, 0.002, 0.92], [-4.783, 3.239, 0.92], [-3.188, 2.599, 1.841], [-3.188, 0.642, 1.841], [0.0, 2.599, 1.841], [0.0, 0.642, 1.841], [-9.565, 2.599, 1.841], [-9.565, 0.642, 1.841], [-6.377, 2.599, 1.841], [-6.377, 0.642, 1.841], [0.0, 0.002, 3.682], [0.0, 3.239, 3.682], [-9.565, 0.002, 3.682], [-9.565, 3.239, 3.682], [-6.377, 0.002, 3.682], [-6.377, 3.239, 3.682], [-3.188, 0.002, 3.682], [-3.188, 3.239, 3.682], [-1.594, 2.604, 4.61], [-1.595, 0.644, 4.596], [-11.166, 2.601, 4.592], [-11.164, 0.646, 4.587], [-7.969, 2.6, 4.589], [-7.969, 0.644, 4.595], [-4.777, 2.602, 4.602], [-4.78, 0.642, 4.604], [-11.166, 5.2, 6.411], [-1.594, 5.199, 6.418], [-7.961, 5.202, 6.432], [-4.777, 5.199, 6.438], [-7.966, 3.245, 6.429], [-11.189, 3.246, 6.434], [-4.762, 3.241, 6.457], [-1.594, 3.243, 6.472], [-9.576, 0.656, 7.303], [-9.582, 2.606, 7.304], [-0.009, 0.648, 7.335], [-6.362, 0.642, 7.351], [-3.172, 0.647, 7.355], [-6.372, 2.593, 7.334], [-3.18, 2.607, 7.403], [-0.0, 2.606, 7.408], [-0.02, 5.187, 9.131], [-9.601, 5.233, 9.138], [-9.602, 3.289, 9.12], [-3.138, 5.206, 9.165], [-6.368, 3.264, 9.184], [-6.346, 5.216, 9.213], [-0.009, 3.237, 9.297], [-3.18, 3.241, 9.31], [-7.99, 0.683, 9.999], [-8.034, 2.621, 10.011], [-11.173, 0.663, 10.089], [-4.731, 0.62, 10.122], [-4.81, 2.539, 10.149], [-1.572, 0.586, 10.231], [-11.093, 2.645, 10.214], [-1.594, 2.58, 10.308], [-6.53, 3.265, 11.932], [-12.498, 0.449, 12.055], [-3.614, 5.153, 12.207], [-8.285, 0.37, 12.304], [-9.372, 2.974, 12.312], [-1.965, 2.676, 12.844], [-11.92, 3.077, 12.929], [-4.7, 2.237, 13.472], [-0.908, 4.798, 14.334], [-7.385, 2.459, 14.256], [-9.888, 3.409, 14.937], [-2.946, 1.178, 15.275], [-9.369, 0.779, 15.258], [-3.265, 3.773, 15.146], [-6.434, 4.954, 15.569], [-0.165, 2.256, 15.726], [-11.61, 4.92, 16.352], [-5.25, 2.339, 16.259], [-1.507, 4.7, 17.016], [-7.98, 2.531, 16.859], [-10.555, 2.302, 17.44], [-4.124, 5.037, 17.446], [-3.065, 2.35, 18.589], [-9.403, 4.979, 18.432], [-12.348, 3.796, 18.833], [-6.314, 1.101, 18.458], [-12.81, 1.193, 18.528], [-6.219, 3.693, 18.526], [-1.989, 4.853, 19.716], [-8.371, 2.475, 19.666], [-4.596, 5.043, 20.18], [-10.897, 1.935, 20.283], [-0.851, 2.423, 20.888], [-7.33, 5.119, 20.677], [-5.94, 2.517, 21.465], [-12.57, 5.016, 21.66]]}, "structure_relaxed_in_r2scan": {"lattice_angstrom": [[0.0, 5.194, 0.0], [-12.754, 0.0, 0.0], [0.741, 1.943, 37.255]], "species": ["Pd", "Pd", "Pd", "Pd", "Pd", "Pd", "Pd", "Pd", "Pd", "Pd", "Pd", "La", "La", "Pd", "La", "Ga", "N", "Ga", "N", "Ga", "Ga", "N", "N", "N", "N", "Ga", "N", "N", "Ga", "Ga", "Ga", "Ga", "Ga", "N", "Ga", "Ga", "N", "N", "N", "N", "N", "N", "N", "Ga", "Ga", "Ga", "Ga", "Ga", "N", "Ga", "N", "Ga", "N", "Ga", "N", "Ga", "N", "Ga", "N", "Ga", "N", "Ga", "N", "Ga", "N", "Ga", "N", "Ga", "N", "Ga", "N", "Ga", "N", "Ga", "N", "Ga", "N", "Ga", "N", "Ga", "N", "Ga", "N", "Ga", "N", "Ga", "N", "Ga", "N", "Ga", "N", "Ga", "N", "Ga", "N", "Ga", "N", "Ga", "N", "Ga", "N", "Ga", "N", "Ga", "N", "Ga", "N", "Ga", "N", "Ga", "N", "Ga", "Ga", "Ga", "Ga", "N", "N", "N", "N", "N", "Ga", "N", "N", "N", "Ga", "Ga", "Ga", "Ga", "Ga", "N", "Ga", "N", "Ga", "N", "N", "N", "Ga", "N", "N", "Ga", "N", "Ga", "Ga", "Pd", "La", "La", "La", "Pd", "Pd", "Pd", "Pd", "Pd", "Pd", "Pd", "Pd", "Pd", "Pd", "La", "La", "Pd", "Pd", "Pd", "Pd", "Pd", "Pd", "La", "La", "Pd", "Pd", "Pd", "Pd", "Pd", "Pd", "Pd", "Pd", "Pd", "Pd", "La", "La"], "cartesian_positions_angstrom": [[-10.518, 2.27, -15.782], [-3.623, 4.293, -15.268], [-3.832, 1.695, -15.181], [-9.597, 4.815, -14.974], [-12.102, 0.471, -14.349], [-5.952, 3.33, -14.443], [-8.512, 2.288, -14.026], [-1.982, 0.402, -13.595], [-4.655, 0.169, -12.86], [-7.559, 4.927, -12.909], [-10.004, 0.56, -12.38], [-11.056, 3.14, -12.46], [-2.914, 2.914, -12.238], [-0.033, 0.694, -11.854], [-6.59, 2.369, -11.898], [-4.785, 5.143, -10.314], [-4.773, 3.163, -10.166], [-8.039, 5.114, -10.231], [-1.655, 3.227, -10.136], [-1.597, 5.156, -10.076], [-11.096, 5.222, -10.064], [-11.132, 3.267, -10.081], [-7.914, 3.197, -10.034], [-6.38, 0.638, -9.306], [-3.212, 0.621, -9.244], [-0.015, 2.631, -9.253], [0.007, 0.672, -9.186], [-9.523, 0.642, -9.145], [-9.532, 2.591, -9.193], [-3.221, 2.574, -9.148], [-6.333, 2.601, -9.057], [-6.376, 5.206, -7.408], [-3.198, 5.185, -7.379], [-0.005, 3.237, -7.373], [0.004, 5.183, -7.338], [-9.549, 5.179, -7.33], [-3.192, 3.232, -7.334], [-9.56, 3.231, -7.334], [-6.358, 3.254, -7.283], [-4.786, 0.644, -6.461], [-1.603, 0.637, -6.453], [-7.947, 0.642, -6.441], [-11.158, 0.639, -6.436], [-11.163, 2.596, -6.447], [-1.583, 2.595, -6.44], [-7.981, 2.596, -6.416], [-4.766, 2.596, -6.398], [-4.785, 0.004, -4.604], [-4.779, 3.244, -4.582], [-1.596, -0.0, -4.601], [-1.594, 3.237, -4.603], [-11.16, -0.002, -4.594], [-11.162, 3.236, -4.602], [-7.966, 0.001, -4.598], [-7.97, 3.241, -4.588], [-6.377, 2.599, -3.682], [-6.377, 0.642, -3.682], [-3.188, 2.599, -3.682], [-3.188, 0.642, -3.682], [0.0, 2.599, -3.682], [0.0, 0.642, -3.682], [-9.565, 2.599, -3.682], [-9.565, 0.642, -3.682], [-3.188, 0.002, -1.841], [-3.188, 3.239, -1.841], [0.0, 0.002, -1.841], [0.0, 3.239, -1.841], [-9.565, 0.002, -1.841], [-9.565, 3.239, -1.841], [-6.377, 0.002, -1.841], [-6.377, 3.239, -1.841], [-4.783, 2.599, -0.92], [-4.783, 0.642, -0.92], [-1.594, 2.599, -0.92], [-1.594, 0.642, -0.92], [-11.16, 2.599, -0.92], [-11.16, 0.642, -0.92], [-7.971, 2.599, -0.92], [-7.971, 0.642, -0.92], [-1.594, 0.002, 0.92], [-1.594, 3.239, 0.92], [-11.16, 0.002, 0.92], [-11.16, 3.239, 0.92], [-7.971, 0.002, 0.92], [-7.971, 3.239, 0.92], [-4.783, 0.002, 0.92], [-4.783, 3.239, 0.92], [-3.188, 2.599, 1.841], [-3.188, 0.642, 1.841], [0.0, 2.599, 1.841], [0.0, 0.642, 1.841], [-9.565, 2.599, 1.841], [-9.565, 0.642, 1.841], [-6.377, 2.599, 1.841], [-6.377, 0.642, 1.841], [0.0, 0.002, 3.682], [0.0, 3.239, 3.682], [-9.565, 0.002, 3.682], [-9.565, 3.239, 3.682], [-6.377, 0.002, 3.682], [-6.377, 3.239, 3.682], [-3.188, 0.002, 3.682], [-3.188, 3.239, 3.682], [-1.593, 2.602, 4.612], [-1.595, 0.645, 4.593], [-11.167, 2.598, 4.594], [-11.163, 0.646, 4.585], [-7.97, 2.596, 4.589], [-7.969, 0.642, 4.593], [-4.779, 2.599, 4.604], [-4.78, 0.642, 4.603], [-11.164, 5.197, 6.413], [-1.595, 5.196, 6.418], [-7.964, 5.198, 6.434], [-4.78, 5.196, 6.442], [-7.967, 3.242, 6.424], [-11.191, 3.244, 6.43], [-4.766, 3.239, 6.457], [-1.594, 3.241, 6.47], [-9.575, 0.654, 7.304], [-9.584, 2.601, 7.304], [-0.008, 0.648, 7.328], [-6.368, 0.64, 7.353], [-3.173, 0.647, 7.348], [-6.378, 2.586, 7.333], [-3.18, 2.601, 7.401], [0.0, 2.601, 7.412], [-0.016, 5.184, 9.127], [-9.608, 5.226, 9.147], [-9.598, 3.28, 9.107], [-3.135, 5.205, 9.167], [-6.385, 3.254, 9.175], [-6.352, 5.21, 9.221], [-0.003, 3.236, 9.282], [-3.183, 3.241, 9.288], [-7.992, 0.664, 10.024], [-8.045, 2.612, 10.035], [-11.18, 0.666, 10.082], [-4.731, 0.619, 10.112], [-4.813, 2.542, 10.134], [-1.572, 0.598, 10.206], [-11.08, 2.652, 10.233], [-1.6, 2.598, 10.311], [-6.49, 3.251, 11.918], [-12.542, 0.499, 12.041], [-3.655, 5.198, 12.238], [-8.332, 0.324, 12.322], [-9.369, 2.928, 12.323], [-2.014, 2.71, 12.856], [-11.947, 3.141, 12.859], [-4.722, 2.252, 13.538], [-0.902, 4.771, 14.364], [-7.403, 2.454, 14.242], [-9.924, 3.358, 14.936], [-2.901, 1.219, 15.278], [-9.346, 0.74, 15.277], [-3.286, 3.819, 15.134], [-6.455, 4.948, 15.627], [-0.154, 2.26, 15.728], [-11.603, 4.908, 16.362], [-5.221, 2.338, 16.274], [-1.525, 4.724, 17.022], [-7.978, 2.541, 16.839], [-10.537, 2.279, 17.47], [-4.132, 5.053, 17.429], [-3.055, 2.357, 18.584], [-9.414, 4.971, 18.471], [-12.402, 3.746, 18.776], [-6.348, 1.084, 18.443], [-12.773, 1.146, 18.55], [-6.192, 3.676, 18.542], [-1.972, 4.849, 19.746], [-8.362, 2.472, 19.656], [-4.574, 5.097, 20.172], [-10.895, 2.013, 20.296], [-0.869, 2.427, 20.876], [-7.304, 5.122, 20.696], [-5.915, 2.54, 21.445], [-12.483, 5.001, 21.571]]}}, {"contact_face": "(0001)", "contact_strains_percent": [3.4, -2.8], "area_angstrom2": 49.7, "formula": "Ga48La8N48Pd34", "electron_barrier_eV": 1.45, "hole_barrier_eV": 1.7, "interface_energy_J_per_m2": 0.83, "k_mesh": [6, 4, 1], "largest_force_eV_per_angstrom": 0.055, "relaxation_settled": true, "thickest_mixed_layer_angstrom": 0.0, "contact_atoms": 42, "contact_atoms_over_3.6_angstrom_from_the_semiconductors": 30, "structure_from_the_learned_potential": {"lattice_angstrom": [[0.0, 5.194, 0.0], [-9.565, 0.0, 0.0], [1.591, 0.02, 37.993]], "species": ["Pd", "Pd", "Pd", "Pd", "Pd", "Pd", "La", "La", "Pd", "Pd", "Pd", "Pd", "Ga", "N", "Ga", "Ga", "N", "N", "N", "Ga", "Ga", "Ga", "N", "N", "Ga", "N", "Ga", "Ga", "N", "N", "N", "N", "Ga", "Ga", "N", "Ga", "Ga", "N", "Ga", "N", "Ga", "N", "Ga", "N", "Ga", "N", "Ga", "N", "Ga", "N", "Ga", "N", "Ga", "N", "Ga", "N", "Ga", "N", "Ga", "N", "Ga", "N", "Ga", "N", "Ga", "N", "Ga", "N", "Ga", "N", "Ga", "N", "Ga", "N", "Ga", "N", "Ga", "N", "Ga", "N", "Ga", "N", "Ga", "N", "Ga", "N", "Ga", "Ga", "N", "N", "N", "N", "Ga", "Ga", "N", "Ga", "N", "N", "Ga", "Ga", "Ga", "N", "N", "N", "Ga", "Ga", "N", "Ga", "Pd", "Pd", "Pd", "Pd", "La", "La", "Pd", "Pd", "Pd", "Pd", "Pd", "Pd", "La", "La", "Pd", "Pd", "Pd", "Pd", "Pd", "Pd", "Pd", "Pd", "Pd", "Pd", "La", "La", "Pd", "Pd", "Pd", "Pd"], "cartesian_positions_angstrom": [[-7.151, 4.348, -14.492], [-2.403, 4.35, -14.491], [-2.362, 1.757, -14.494], [-7.193, 1.757, -14.492], [-9.561, 3.094, -14.496], [-4.779, 0.467, -14.446], [-0.001, 0.517, -12.889], [-4.785, 3.007, -12.47], [-6.456, 0.456, -12.182], [-3.106, 0.457, -12.183], [-7.92, 3.038, -12.139], [-1.653, 3.037, -12.136], [-4.783, 5.21, -10.115], [-4.783, 3.266, -10.09], [-1.693, 5.17, -10.049], [-7.874, 5.169, -10.048], [-1.616, 3.256, -10.045], [-7.95, 3.256, -10.046], [-0.001, 0.639, -9.326], [0.0, 2.6, -9.256], [-6.348, 2.615, -9.194], [-3.217, 2.615, -9.194], [-6.34, 0.673, -9.134], [-3.226, 0.673, -9.134], [-0.001, 5.18, -7.392], [-0.001, 3.224, -7.386], [-6.364, 5.184, -7.309], [-3.202, 5.184, -7.308], [-6.375, 3.236, -7.335], [-3.192, 3.236, -7.335], [-7.987, 0.637, -6.454], [-1.58, 0.638, -6.454], [-1.588, 2.598, -6.446], [-7.977, 2.598, -6.446], [-4.783, 0.644, -6.404], [-4.783, 2.598, -6.421], [-4.782, -0.003, -4.576], [-4.783, 3.24, -4.588], [-1.589, 0.0, -4.601], [-1.593, 3.236, -4.604], [-7.976, 0.0, -4.601], [-7.973, 3.236, -4.605], [-6.377, 2.599, -3.682], [-6.377, 0.642, -3.682], [-3.188, 2.599, -3.682], [-3.188, 0.642, -3.682], [0.0, 2.599, -3.682], [0.0, 0.642, -3.682], [-3.188, 0.002, -1.841], [-3.188, 3.239, -1.841], [0.0, 0.002, -1.841], [0.0, 3.239, -1.841], [-6.377, 0.002, -1.841], [-6.377, 3.239, -1.841], [-4.783, 2.599, -0.92], [-4.783, 0.642, -0.92], [-1.594, 2.599, -0.92], [-1.594, 0.642, -0.92], [-7.971, 2.599, -0.92], [-7.971, 0.642, -0.92], [-1.594, 0.002, 0.92], [-1.594, 3.239, 0.92], [-7.971, 0.002, 0.92], [-7.971, 3.239, 0.92], [-4.783, 0.002, 0.92], [-4.783, 3.239, 0.92], [-3.188, 2.599, 1.841], [-3.188, 0.642, 1.841], [0.0, 2.599, 1.841], [0.0, 0.642, 1.841], [-6.377, 2.599, 1.841], [-6.377, 0.642, 1.841], [0.0, 0.002, 3.682], [0.0, 3.239, 3.682], [-6.377, 0.002, 3.682], [-6.377, 3.239, 3.682], [-3.188, 0.002, 3.682], [-3.188, 3.239, 3.682], [-1.599, 2.6, 4.602], [-1.597, 0.642, 4.604], [-7.971, 2.596, 4.577], [-7.972, 0.644, 4.587], [-4.777, 2.599, 4.602], [-4.781, 0.641, 4.604], [-7.971, 5.202, 6.422], [-7.971, 3.249, 6.403], [-1.601, 5.202, 6.446], [-4.776, 5.202, 6.446], [-4.766, 3.242, 6.454], [-1.609, 3.242, 6.455], [-6.379, 0.649, 7.334], [0.002, 0.648, 7.335], [-9.551, 2.596, 7.309], [-6.389, 2.596, 7.307], [-3.189, 0.636, 7.387], [-3.187, 2.592, 7.392], [-6.411, 3.284, 9.131], [-9.526, 3.283, 9.134], [-6.404, 5.224, 9.193], [-9.536, 5.224, 9.194], [-3.188, 5.209, 9.256], [-3.187, 3.249, 9.328], [-4.804, 0.673, 10.046], [-1.572, 0.672, 10.046], [-4.881, 2.586, 10.048], [-1.492, 2.585, 10.048], [-7.97, 0.683, 10.087], [-7.967, 2.627, 10.112], [-4.836, 0.458, 12.138], [-1.545, 0.464, 12.14], [-6.298, 3.071, 12.179], [-0.077, 3.07, 12.18], [-7.972, 0.427, 12.466], [-3.19, 3.135, 12.881], [-7.967, 3.089, 14.448], [-3.184, 0.525, 14.494], [-5.544, 4.368, 14.492], [-0.825, 4.365, 14.491], [-5.597, 1.768, 14.488], [-0.766, 1.763, 14.489], [-3.195, 3.096, 16.927], [-7.977, 0.488, 16.793], [-4.776, 0.504, 16.744], [-9.532, 3.087, 16.737], [-1.603, 0.501, 16.744], [-6.412, 3.085, 16.738], [-5.566, 4.382, 18.991], [-0.783, 1.785, 18.999], [-3.186, 0.503, 18.993], [-7.969, 3.099, 18.996], [-0.804, 4.383, 18.991], [-5.586, 1.786, 19.0], [-3.196, 3.087, 21.195], [-7.98, 0.501, 21.062], [-4.749, 0.492, 21.253], [-9.56, 3.102, 21.246], [-1.632, 0.49, 21.253], [-6.387, 3.1, 21.247]]}, "structure_relaxed_in_r2scan": {"lattice_angstrom": [[0.0, 5.194, 0.0], [-9.565, 0.0, 0.0], [1.593, -0.052, 37.961]], "species": ["Pd", "Pd", "Pd", "Pd", "Pd", "Pd", "La", "La", "Pd", "Pd", "Pd", "Pd", "Ga", "N", "Ga", "Ga", "N", "N", "N", "Ga", "Ga", "Ga", "N", "N", "Ga", "N", "Ga", "Ga", "N", "N", "N", "N", "Ga", "Ga", "N", "Ga", "Ga", "N", "Ga", "N", "Ga", "N", "Ga", "N", "Ga", "N", "Ga", "N", "Ga", "N", "Ga", "N", "Ga", "N", "Ga", "N", "Ga", "N", "Ga", "N", "Ga", "N", "Ga", "N", "Ga", "N", "Ga", "N", "Ga", "N", "Ga", "N", "Ga", "N", "Ga", "N", "Ga", "N", "Ga", "N", "Ga", "N", "Ga", "N", "Ga", "N", "Ga", "Ga", "N", "N", "N", "N", "Ga", "Ga", "N", "Ga", "N", "N", "Ga", "Ga", "Ga", "N", "N", "N", "Ga", "Ga", "N", "Ga", "Pd", "Pd", "Pd", "Pd", "La", "La", "Pd", "Pd", "Pd", "Pd", "Pd", "Pd", "La", "La", "Pd", "Pd", "Pd", "Pd", "Pd", "Pd", "Pd", "Pd", "Pd", "Pd", "La", "La", "Pd", "Pd", "Pd", "Pd"], "cartesian_positions_angstrom": [[-7.053, 4.377, -14.476], [-2.511, 4.377, -14.476], [-2.258, 1.782, -14.459], [-7.306, 1.782, -14.458], [-9.564, 3.312, -14.466], [-4.782, 0.651, -14.45], [0.001, 0.647, -12.912], [-4.782, 3.103, -12.518], [-6.382, 0.54, -12.169], [-3.181, 0.54, -12.169], [-7.899, 3.229, -12.111], [-1.666, 3.229, -12.111], [-4.782, 5.216, -10.122], [-4.782, 3.263, -10.094], [-1.7, 5.146, -10.076], [-7.865, 5.147, -10.076], [-1.619, 3.245, -10.005], [-7.946, 3.246, -10.005], [0.0, 0.63, -9.341], [0.0, 2.587, -9.251], [-6.34, 2.605, -9.192], [-3.225, 2.605, -9.192], [-6.343, 0.663, -9.123], [-3.222, 0.663, -9.123], [0.0, 5.17, -7.408], [0.0, 3.219, -7.376], [-6.365, 5.174, -7.311], [-3.2, 5.174, -7.311], [-6.37, 3.231, -7.325], [-3.195, 3.231, -7.325], [-7.991, 0.632, -6.458], [-1.574, 0.632, -6.458], [-1.59, 2.592, -6.448], [-7.975, 2.592, -6.448], [-4.783, 0.638, -6.402], [-4.783, 2.591, -6.417], [-4.783, -0.006, -4.577], [-4.783, 3.238, -4.581], [-1.588, -0.002, -4.605], [-1.592, 3.235, -4.602], [-7.977, -0.002, -4.605], [-7.973, 3.235, -4.602], [-6.377, 2.599, -3.682], [-6.377, 0.642, -3.682], [-3.188, 2.599, -3.682], [-3.188, 0.642, -3.682], [0.0, 2.599, -3.682], [0.0, 0.642, -3.682], [-3.188, 0.002, -1.841], [-3.188, 3.239, -1.841], [0.0, 0.002, -1.841], [0.0, 3.239, -1.841], [-6.377, 0.002, -1.841], [-6.377, 3.239, -1.841], [-4.783, 2.599, -0.92], [-4.783, 0.642, -0.92], [-1.594, 2.599, -0.92], [-1.594, 0.642, -0.92], [-7.971, 2.599, -0.92], [-7.971, 0.642, -0.92], [-1.594, 0.002, 0.92], [-1.594, 3.239, 0.92], [-7.971, 0.002, 0.92], [-7.971, 3.239, 0.92], [-4.783, 0.002, 0.92], [-4.783, 3.239, 0.92], [-3.188, 2.599, 1.841], [-3.188, 0.642, 1.841], [0.0, 2.599, 1.841], [0.0, 0.642, 1.841], [-6.377, 2.599, 1.841], [-6.377, 0.642, 1.841], [0.0, 0.002, 3.682], [0.0, 3.239, 3.682], [-6.377, 0.002, 3.682], [-6.377, 3.239, 3.682], [-3.188, 0.002, 3.682], [-3.188, 3.239, 3.682], [-1.6, 2.594, 4.606], [-1.596, 0.638, 4.602], [-7.971, 2.591, 4.578], [-7.971, 0.641, 4.582], [-4.776, 2.594, 4.606], [-4.78, 0.638, 4.602], [-7.971, 5.188, 6.418], [-7.971, 3.235, 6.402], [-1.599, 5.188, 6.448], [-4.778, 5.188, 6.448], [-4.763, 3.228, 6.458], [-1.614, 3.228, 6.458], [-6.384, 0.634, 7.326], [0.007, 0.634, 7.326], [-9.553, 2.577, 7.311], [-6.389, 2.577, 7.312], [-3.188, 0.622, 7.378], [-3.188, 2.573, 7.409], [-6.411, 3.258, 9.124], [-9.531, 3.258, 9.124], [-6.413, 5.2, 9.192], [-9.529, 5.2, 9.192], [-3.188, 5.182, 9.252], [-3.188, 3.225, 9.343], [-4.807, 0.646, 10.008], [-1.57, 0.646, 10.008], [-4.889, 2.548, 10.077], [-1.488, 2.548, 10.078], [-7.971, 0.663, 10.094], [-7.971, 2.616, 10.124], [-4.857, 0.61, 12.113], [-1.52, 0.609, 12.113], [-6.366, 3.123, 12.174], [-0.01, 3.123, 12.174], [-7.971, 0.493, 12.519], [-3.188, 3.225, 12.914], [-7.971, 3.249, 14.454], [-3.189, 0.719, 14.466], [-5.424, 4.338, 14.464], [-0.953, 4.339, 14.464], [-5.726, 1.738, 14.48], [-0.652, 1.739, 14.48], [-3.188, 3.133, 16.919], [-7.971, 0.553, 16.802], [-4.801, 0.546, 16.714], [-9.522, 3.166, 16.729], [-1.576, 0.546, 16.714], [-6.42, 3.165, 16.729], [-5.479, 4.357, 18.991], [-0.695, 1.758, 18.974], [-3.189, 0.617, 18.957], [-7.972, 3.214, 19.008], [-0.901, 4.355, 18.991], [-5.682, 1.76, 18.975], [-3.189, 3.139, 21.158], [-7.972, 0.525, 21.042], [-4.739, 0.558, 21.236], [-9.586, 3.129, 21.25], [-1.639, 0.557, 21.236], [-6.357, 3.129, 21.25]]}}, {"contact_face": "(10-10)", "contact_strains_percent": [-2.8, -4.9], "area_angstrom2": 66.2, "formula": "Ga64La12N64Pd48", "electron_barrier_eV": 1.45, "hole_barrier_eV": 1.7, "interface_energy_J_per_m2": 0.58, "k_mesh": [6, 2, 1], "largest_force_eV_per_angstrom": 0.117, "relaxation_settled": true, "thickest_mixed_layer_angstrom": 0.0, "contact_atoms": 60, "contact_atoms_over_3.6_angstrom_from_the_semiconductors": 48, "structure_from_the_learned_potential": {"lattice_angstrom": [[0.0, 5.194, 0.0], [-12.754, 0.0, 0.0], [0.013, 0.02, 39.16]], "species": ["Pd", "Pd", "Pd", "Pd", "Pd", "Pd", "Pd", "Pd", "Pd", "La", "Pd", "Pd", "Pd", "La", "La", "Ga", "N", "N", "N", "Ga", "Ga", "N", "Ga", "Ga", "Ga", "N", "N", "N", "N", "Ga", "Ga", "Ga", "Ga", "N", "N", "Ga", "Ga", "N", "N", "N", "N", "N", "N", "Ga", "Ga", "Ga", "Ga", "Ga", "N", "Ga", "N", "Ga", "N", "Ga", "N", "Ga", "N", "Ga", "N", "Ga", "N", "Ga", "N", "Ga", "N", "Ga", "N", "Ga", "N", "Ga", "N", "Ga", "N", "Ga", "N", "Ga", "N", "Ga", "N", "Ga", "N", "Ga", "N", "Ga", "N", "Ga", "N", "Ga", "N", "Ga", "N", "Ga", "N", "Ga", "N", "Ga", "N", "Ga", "N", "Ga", "N", "Ga", "N", "Ga", "N", "Ga", "N", "Ga", "N", "Ga", "N", "Ga", "Ga", "Ga", "Ga", "N", "N", "N", "N", "N", "N", "N", "Ga", "N", "Ga", "Ga", "Ga", "Ga", "Ga", "N", "N", "N", "N", "Ga", "Ga", "Ga", "N", "Ga", "N", "Ga", "N", "N", "Ga", "La", "La", "Pd", "Pd", "Pd", "La", "Pd", "Pd", "Pd", "Pd", "Pd", "Pd", "Pd", "Pd", "Pd", "Pd", "Pd", "Pd", "La", "La", "La", "Pd", "Pd", "Pd", "Pd", "Pd", "Pd", "Pd", "Pd", "Pd", "Pd", "Pd", "Pd", "Pd", "Pd", "Pd", "La", "La", "La", "Pd", "Pd", "Pd", "Pd", "Pd", "Pd"], "cartesian_positions_angstrom": [[-12.207, 1.282, -15.041], [-7.978, 1.272, -15.06], [-3.75, 1.289, -15.029], [-7.978, 3.906, -14.41], [-3.749, 3.877, -14.426], [-12.212, 3.868, -14.419], [-1.6, 0.158, -14.069], [-10.156, 0.219, -13.778], [-5.801, 0.226, -13.768], [-1.606, 2.771, -12.443], [-7.982, 0.538, -12.393], [-12.391, 0.402, -12.263], [-3.562, 0.4, -12.262], [-10.014, 2.831, -12.245], [-5.963, 2.84, -12.237], [-1.595, 5.198, -10.19], [-7.969, 3.176, -10.194], [-4.831, 3.229, -10.116], [-11.113, 3.231, -10.115], [-11.192, 5.176, -10.103], [-4.754, 5.174, -10.099], [-1.595, 3.257, -10.101], [-7.972, 5.125, -10.075], [-3.205, 2.617, -9.23], [-12.738, 2.617, -9.23], [-9.579, 0.632, -9.206], [-6.367, 0.631, -9.204], [-3.169, 0.663, -9.194], [-0.022, 0.663, -9.194], [-9.531, 2.59, -9.154], [-6.409, 2.589, -9.15], [-3.177, 5.189, -7.352], [-0.012, 5.189, -7.352], [-3.194, 3.236, -7.366], [-12.75, 3.236, -7.366], [-9.575, 5.186, -7.342], [-6.368, 5.185, -7.34], [-9.556, 3.231, -7.333], [-6.387, 3.23, -7.331], [-7.972, 0.635, -6.442], [-4.778, 0.639, -6.439], [-11.165, 0.639, -6.44], [-1.595, 0.643, -6.434], [-1.594, 2.6, -6.451], [-11.169, 2.596, -6.437], [-4.772, 2.596, -6.436], [-7.972, 2.591, -6.412], [-4.78, -0.001, -4.595], [-4.783, 3.238, -4.6], [-1.594, -0.0, -4.595], [-1.595, 3.238, -4.605], [-11.161, -0.001, -4.595], [-11.16, 3.238, -4.601], [-7.971, -0.001, -4.592], [-7.971, 3.239, -4.59], [-6.377, 2.599, -3.682], [-6.377, 0.642, -3.682], [-3.188, 2.599, -3.682], [-3.188, 0.642, -3.682], [0.0, 2.599, -3.682], [0.0, 0.642, -3.682], [-9.565, 2.599, -3.682], [-9.565, 0.642, -3.682], [-3.188, 0.002, -1.841], [-3.188, 3.239, -1.841], [0.0, 0.002, -1.841], [0.0, 3.239, -1.841], [-9.565, 0.002, -1.841], [-9.565, 3.239, -1.841], [-6.377, 0.002, -1.841], [-6.377, 3.239, -1.841], [-4.783, 2.599, -0.92], [-4.783, 0.642, -0.92], [-1.594, 2.599, -0.92], [-1.594, 0.642, -0.92], [-11.16, 2.599, -0.92], [-11.16, 0.642, -0.92], [-7.971, 2.599, -0.92], [-7.971, 0.642, -0.92], [-1.594, 0.002, 0.92], [-1.594, 3.239, 0.92], [-11.16, 0.002, 0.92], [-11.16, 3.239, 0.92], [-7.971, 0.002, 0.92], [-7.971, 3.239, 0.92], [-4.783, 0.002, 0.92], [-4.783, 3.239, 0.92], [-3.188, 2.599, 1.841], [-3.188, 0.642, 1.841], [0.0, 2.599, 1.841], [0.0, 0.642, 1.841], [-9.565, 2.599, 1.841], [-9.565, 0.642, 1.841], [-6.377, 2.599, 1.841], [-6.377, 0.642, 1.841], [0.0, 0.002, 3.682], [0.0, 3.239, 3.682], [-9.565, 0.002, 3.682], [-9.565, 3.239, 3.682], [-6.377, 0.002, 3.682], [-6.377, 3.239, 3.682], [-3.188, 0.002, 3.682], [-3.188, 3.239, 3.682], [-1.594, 2.599, 4.596], [-1.595, 0.644, 4.604], [-11.161, 2.598, 4.596], [-11.16, 0.643, 4.6], [-7.971, 2.598, 4.593], [-7.971, 0.645, 4.589], [-4.78, 2.598, 4.596], [-4.783, 0.643, 4.6], [-7.971, 5.195, 6.413], [-11.168, 5.201, 6.437], [-4.772, 5.201, 6.437], [-1.594, 5.205, 6.45], [-1.594, 3.248, 6.434], [-11.164, 3.244, 6.439], [-4.776, 3.244, 6.44], [-7.97, 3.24, 6.441], [-9.555, 0.644, 7.332], [-6.387, 0.643, 7.331], [-12.749, 0.648, 7.364], [-9.573, 2.599, 7.342], [-3.193, 0.648, 7.365], [-6.367, 2.599, 7.342], [-3.176, 2.602, 7.352], [-0.01, 2.602, 7.351], [-9.53, 5.201, 9.153], [-6.409, 5.2, 9.152], [-3.166, 3.274, 9.194], [-0.02, 3.275, 9.192], [-9.576, 3.244, 9.206], [-6.364, 3.244, 9.205], [-12.736, 5.227, 9.228], [-3.203, 5.227, 9.229], [-7.969, 2.547, 10.079], [-1.593, 0.675, 10.099], [-11.189, 2.595, 10.102], [-4.828, 0.648, 10.113], [-4.75, 2.593, 10.1], [-11.113, 0.649, 10.113], [-7.969, 0.598, 10.192], [-1.591, 2.616, 10.188], [-10.003, 0.248, 12.241], [-5.942, 0.25, 12.239], [-3.561, 3.017, 12.262], [-12.364, 3.021, 12.268], [-7.967, 3.151, 12.398], [-1.584, 0.188, 12.439], [-5.788, 2.834, 13.782], [-10.139, 2.833, 13.79], [-1.586, 2.771, 14.059], [-3.732, 1.292, 14.426], [-7.965, 1.322, 14.414], [-12.196, 1.289, 14.425], [-12.197, 3.895, 15.044], [-3.732, 3.898, 15.036], [-7.963, 3.882, 15.066], [-10.074, 0.226, 15.545], [-5.855, 0.229, 15.544], [-1.588, 0.223, 15.611], [-1.594, 2.824, 17.208], [-5.841, 2.82, 17.147], [-10.095, 2.819, 17.148], [-12.19, 0.458, 17.156], [-3.741, 0.454, 17.155], [-7.966, 0.5, 17.156], [-1.588, 0.249, 18.734], [-5.852, 0.238, 18.766], [-10.079, 0.237, 18.766], [-12.215, 3.953, 19.324], [-3.716, 3.956, 19.329], [-7.965, 3.884, 19.233], [-12.214, 1.356, 19.84], [-3.718, 1.359, 19.835], [-7.966, 1.287, 19.929], [-1.589, 2.842, 20.428], [-5.853, 2.836, 20.398], [-10.079, 2.836, 20.397], [-1.595, 0.226, 21.95], [-5.843, 0.228, 22.015], [-10.096, 0.227, 22.013], [-12.191, 3.056, 22.006], [-3.742, 3.051, 22.007], [-7.966, 3.099, 22.006], [-1.589, 2.822, 23.551], [-5.858, 2.832, 23.618], [-10.074, 2.832, 23.618]]}, "structure_relaxed_in_r2scan": {"lattice_angstrom": [[0.0, 5.194, 0.0], [-12.754, 0.0, 0.0], [0.013, -0.01, 39.194]], "species": ["Pd", "Pd", "Pd", "Pd", "Pd", "Pd", "Pd", "Pd", "Pd", "La", "Pd", "Pd", "Pd", "La", "La", "Ga", "N", "N", "N", "Ga", "Ga", "N", "Ga", "Ga", "Ga", "N", "N", "N", "N", "Ga", "Ga", "Ga", "Ga", "N", "N", "Ga", "Ga", "N", "N", "N", "N", "N", "N", "Ga", "Ga", "Ga", "Ga", "Ga", "N", "Ga", "N", "Ga", "N", "Ga", "N", "Ga", "N", "Ga", "N", "Ga", "N", "Ga", "N", "Ga", "N", "Ga", "N", "Ga", "N", "Ga", "N", "Ga", "N", "Ga", "N", "Ga", "N", "Ga", "N", "Ga", "N", "Ga", "N", "Ga", "N", "Ga", "N", "Ga", "N", "Ga", "N", "Ga", "N", "Ga", "N", "Ga", "N", "Ga", "N", "Ga", "N", "Ga", "N", "Ga", "N", "Ga", "N", "Ga", "N", "Ga", "N", "Ga", "Ga", "Ga", "Ga", "N", "N", "N", "N", "N", "N", "N", "Ga", "N", "Ga", "Ga", "Ga", "Ga", "Ga", "N", "N", "N", "N", "Ga", "Ga", "Ga", "N", "Ga", "N", "Ga", "N", "N", "Ga", "La", "La", "Pd", "Pd", "Pd", "La", "Pd", "Pd", "Pd", "Pd", "Pd", "Pd", "Pd", "Pd", "Pd", "Pd", "Pd", "Pd", "La", "La", "La", "Pd", "Pd", "Pd", "Pd", "Pd", "Pd", "Pd", "Pd", "Pd", "Pd", "Pd", "Pd", "Pd", "Pd", "Pd", "La", "La", "La", "Pd", "Pd", "Pd", "Pd", "Pd", "Pd"], "cartesian_positions_angstrom": [[-12.205, 1.302, -15.057], [-7.98, 1.295, -15.064], [-3.753, 1.306, -15.051], [-7.978, 3.945, -14.472], [-3.762, 3.901, -14.461], [-12.198, 3.896, -14.458], [-1.601, 0.169, -14.13], [-10.163, 0.271, -13.772], [-5.795, 0.275, -13.764], [-1.609, 2.823, -12.458], [-7.982, 0.533, -12.42], [-12.402, 0.391, -12.282], [-3.553, 0.391, -12.282], [-10.017, 2.875, -12.25], [-5.948, 2.877, -12.243], [-1.594, 5.216, -10.207], [-7.97, 3.179, -10.178], [-4.83, 3.225, -10.111], [-11.113, 3.226, -10.111], [-11.22, 5.177, -10.111], [-4.725, 5.176, -10.109], [-1.595, 3.255, -10.112], [-7.972, 5.129, -10.09], [-3.202, 2.614, -9.23], [-12.742, 2.615, -9.231], [-9.586, 0.627, -9.204], [-6.358, 0.626, -9.203], [-3.16, 0.66, -9.165], [-0.029, 0.661, -9.164], [-9.533, 2.582, -9.157], [-6.408, 2.582, -9.154], [-3.175, 5.186, -7.346], [-0.014, 5.186, -7.346], [-3.192, 3.237, -7.357], [-12.751, 3.237, -7.358], [-9.576, 5.182, -7.351], [-6.367, 5.182, -7.35], [-9.558, 3.23, -7.33], [-6.385, 3.23, -7.328], [-7.972, 0.634, -6.444], [-4.78, 0.637, -6.434], [-11.163, 0.637, -6.434], [-1.594, 0.642, -6.42], [-1.594, 2.597, -6.45], [-11.17, 2.593, -6.439], [-4.772, 2.593, -6.438], [-7.972, 2.589, -6.416], [-4.781, -0.002, -4.598], [-4.783, 3.237, -4.596], [-1.594, -0.003, -4.593], [-1.594, 3.237, -4.599], [-11.161, -0.002, -4.598], [-11.159, 3.237, -4.596], [-7.971, -0.001, -4.598], [-7.971, 3.238, -4.587], [-6.377, 2.599, -3.682], [-6.377, 0.642, -3.682], [-3.188, 2.599, -3.682], [-3.188, 0.642, -3.682], [0.0, 2.599, -3.682], [0.0, 0.642, -3.682], [-9.565, 2.599, -3.682], [-9.565, 0.642, -3.682], [-3.188, 0.002, -1.841], [-3.188, 3.239, -1.841], [0.0, 0.002, -1.841], [0.0, 3.239, -1.841], [-9.565, 0.002, -1.841], [-9.565, 3.239, -1.841], [-6.377, 0.002, -1.841], [-6.377, 3.239, -1.841], [-4.783, 2.599, -0.92], [-4.783, 0.642, -0.92], [-1.594, 2.599, -0.92], [-1.594, 0.642, -0.92], [-11.16, 2.599, -0.92], [-11.16, 0.642, -0.92], [-7.971, 2.599, -0.92], [-7.971, 0.642, -0.92], [-1.594, 0.002, 0.92], [-1.594, 3.239, 0.92], [-11.16, 0.002, 0.92], [-11.16, 3.239, 0.92], [-7.971, 0.002, 0.92], [-7.971, 3.239, 0.92], [-4.783, 0.002, 0.92], [-4.783, 3.239, 0.92], [-3.188, 2.599, 1.841], [-3.188, 0.642, 1.841], [0.0, 2.599, 1.841], [0.0, 0.642, 1.841], [-9.565, 2.599, 1.841], [-9.565, 0.642, 1.841], [-6.377, 2.599, 1.841], [-6.377, 0.642, 1.841], [0.0, 0.002, 3.682], [0.0, 3.239, 3.682], [-9.565, 0.002, 3.682], [-9.565, 3.239, 3.682], [-6.377, 0.002, 3.682], [-6.377, 3.239, 3.682], [-3.188, 0.002, 3.682], [-3.188, 3.239, 3.682], [-1.594, 2.595, 4.593], [-1.594, 0.641, 4.599], [-11.161, 2.596, 4.597], [-11.159, 0.641, 4.595], [-7.971, 2.597, 4.598], [-7.971, 0.643, 4.586], [-4.781, 2.596, 4.597], [-4.783, 0.641, 4.595], [-7.971, 5.189, 6.415], [-11.17, 5.194, 6.438], [-4.772, 5.194, 6.438], [-1.594, 5.198, 6.45], [-1.594, 3.242, 6.419], [-11.162, 3.238, 6.433], [-4.779, 3.238, 6.434], [-7.971, 3.234, 6.442], [-9.557, 0.638, 7.327], [-6.385, 0.638, 7.327], [-12.751, 0.645, 7.356], [-9.575, 2.59, 7.349], [-3.191, 0.645, 7.356], [-6.366, 2.59, 7.349], [-3.174, 2.594, 7.345], [-0.013, 2.594, 7.345], [-9.533, 5.185, 9.153], [-6.409, 5.186, 9.154], [-3.16, 3.264, 9.163], [-0.028, 3.264, 9.163], [-9.584, 3.23, 9.201], [-6.357, 3.23, 9.201], [-12.74, 5.218, 9.229], [-3.2, 5.218, 9.229], [-7.971, 2.54, 10.089], [-1.593, 0.666, 10.109], [-11.216, 2.586, 10.106], [-4.829, 0.636, 10.108], [-4.724, 2.586, 10.107], [-11.112, 0.635, 10.108], [-7.971, 0.589, 10.176], [-1.594, 2.626, 10.204], [-10.0, 0.285, 12.244], [-5.936, 0.284, 12.244], [-3.546, 2.996, 12.277], [-12.385, 2.996, 12.28], [-7.967, 3.136, 12.418], [-1.592, 0.23, 12.454], [-5.783, 2.874, 13.765], [-10.149, 2.875, 13.768], [-1.589, 2.768, 14.117], [-3.748, 1.304, 14.453], [-7.966, 1.348, 14.466], [-12.184, 1.303, 14.454], [-12.195, 3.902, 15.049], [-3.738, 3.903, 15.046], [-7.965, 3.891, 15.063], [-10.072, 0.232, 15.558], [-5.859, 0.233, 15.557], [-1.589, 0.233, 15.605], [-1.592, 2.837, 17.241], [-5.83, 2.834, 17.173], [-10.104, 2.834, 17.174], [-12.192, 0.465, 17.157], [-3.74, 0.464, 17.157], [-7.966, 0.486, 17.165], [-1.589, 0.26, 18.742], [-5.848, 0.247, 18.781], [-10.085, 0.247, 18.78], [-12.22, 3.965, 19.326], [-3.714, 3.965, 19.327], [-7.966, 3.919, 19.275], [-12.218, 1.368, 19.856], [-3.715, 1.368, 19.856], [-7.966, 1.322, 19.908], [-1.589, 2.854, 20.441], [-5.848, 2.845, 20.402], [-10.085, 2.845, 20.402], [-1.592, 0.233, 21.941], [-5.831, 0.233, 22.011], [-10.104, 0.234, 22.009], [-12.192, 3.056, 22.028], [-3.741, 3.054, 22.029], [-7.966, 3.075, 22.021], [-1.589, 2.818, 23.58], [-5.86, 2.821, 23.627], [-10.072, 2.823, 23.627]]}}, {"contact_face": "(10-10)", "contact_strains_percent": [7.0, -2.8], "area_angstrom2": 49.7, "formula": "Ga48La8N48Pd33", "electron_barrier_eV": 1.22, "hole_barrier_eV": 1.93, "interface_energy_J_per_m2": 0.81, "rough_electron_barriers_at_the_semiconductors_upper_and_lower_faces_from_the_field_in_its_middle_eV": [1.46, 0.99], "k_mesh": [6, 4, 1], "largest_force_eV_per_angstrom": 0.081, "relaxation_settled": true, "thickest_mixed_layer_angstrom": 0.0, "contact_atoms": 41, "contact_atoms_over_3.6_angstrom_from_the_semiconductors": 31, "structure_from_the_learned_potential": {"lattice_angstrom": [[0.0, 5.194, 0.0], [-9.565, 0.0, 0.0], [1.603, -0.151, 38.162]], "species": ["Pd", "Pd", "Pd", "Pd", "Pd", "Pd", "Pd", "Pd", "Pd", "La", "La", "Pd", "N", "Ga", "Ga", "N", "N", "Ga", "Ga", "N", "N", "N", "Ga", "Ga", "Ga", "N", "Ga", "Ga", "N", "N", "N", "N", "N", "Ga", "Ga", "Ga", "Ga", "N", "Ga", "N", "Ga", "N", "Ga", "N", "Ga", "N", "Ga", "N", "Ga", "N", "Ga", "N", "Ga", "N", "Ga", "N", "Ga", "N", "Ga", "N", "Ga", "N", "Ga", "N", "Ga", "N", "Ga", "N", "Ga", "N", "Ga", "N", "Ga", "N", "Ga", "N", "Ga", "N", "Ga", "N", "Ga", "N", "Ga", "N", "Ga", "Ga", "Ga", "N", "N", "N", "Ga", "N", "N", "N", "Ga", "Ga", "N", "Ga", "Ga", "Ga", "N", "N", "Ga", "N", "N", "N", "Ga", "Ga", "Pd", "Pd", "Pd", "La", "La", "Pd", "Pd", "Pd", "Pd", "Pd", "Pd", "Pd", "Pd", "La", "La", "Pd", "Pd", "Pd", "Pd", "Pd", "Pd", "Pd", "Pd", "Pd", "Pd", "La", "La", "Pd", "Pd"], "cartesian_positions_angstrom": [[-0.752, 2.805, -15.231], [-5.562, 2.812, -15.245], [-7.935, 1.248, -15.168], [-3.159, 1.528, -14.374], [-3.157, 4.116, -14.352], [-7.943, 3.874, -14.272], [-0.808, 0.195, -13.582], [-5.522, 0.192, -13.617], [-7.94, 0.616, -12.498], [-0.427, 2.827, -12.206], [-5.87, 2.819, -12.232], [-3.184, 0.31, -12.045], [-7.976, 3.19, -10.202], [-1.614, 5.162, -10.081], [-4.764, 5.165, -10.085], [-4.827, 3.236, -10.09], [-1.547, 3.234, -10.091], [-7.972, 5.147, -10.164], [-3.187, 2.619, -9.253], [-0.002, 0.64, -9.23], [-6.377, 0.639, -9.232], [-3.189, 0.67, -9.171], [-9.523, 2.598, -9.146], [-6.422, 2.598, -9.157], [-0.001, 5.19, -7.356], [-3.188, 3.233, -7.371], [-6.376, 5.19, -7.357], [-3.189, 5.182, -7.329], [-9.555, 3.235, -7.33], [-6.389, 3.234, -7.336], [-7.972, 0.641, -6.448], [-1.591, 0.64, -6.439], [-4.788, 0.64, -6.441], [-1.603, 2.598, -6.439], [-4.775, 2.598, -6.442], [-7.97, 2.597, -6.41], [-4.784, 0.0, -4.594], [-4.783, 3.237, -4.603], [-1.592, -0.0, -4.592], [-1.595, 3.236, -4.601], [-7.971, 0.003, -4.596], [-7.971, 3.242, -4.587], [-6.377, 2.599, -3.682], [-6.377, 0.642, -3.682], [-3.188, 2.599, -3.682], [-3.188, 0.642, -3.682], [0.0, 2.599, -3.682], [0.0, 0.642, -3.682], [-3.188, 0.002, -1.841], [-3.188, 3.239, -1.841], [0.0, 0.002, -1.841], [0.0, 3.239, -1.841], [-6.377, 0.002, -1.841], [-6.377, 3.239, -1.841], [-4.783, 2.599, -0.92], [-4.783, 0.642, -0.92], [-1.594, 2.599, -0.92], [-1.594, 0.642, -0.92], [-7.971, 2.599, -0.92], [-7.971, 0.642, -0.92], [-1.594, 0.002, 0.92], [-1.594, 3.239, 0.92], [-7.971, 0.002, 0.92], [-7.971, 3.239, 0.92], [-4.783, 0.002, 0.92], [-4.783, 3.239, 0.92], [-3.188, 2.599, 1.841], [-3.188, 0.642, 1.841], [0.0, 2.599, 1.841], [0.0, 0.642, 1.841], [-6.377, 2.599, 1.841], [-6.377, 0.642, 1.841], [0.0, 0.002, 3.682], [0.0, 3.239, 3.682], [-6.377, 0.002, 3.682], [-6.377, 3.239, 3.682], [-3.188, 0.002, 3.682], [-3.188, 3.239, 3.682], [-1.594, 2.601, 4.608], [-1.594, 0.641, 4.602], [-7.972, 2.599, 4.589], [-7.971, 0.643, 4.595], [-4.78, 2.599, 4.589], [-4.784, 0.643, 4.595], [-7.964, 5.202, 6.432], [-4.788, 5.201, 6.432], [-1.594, 5.202, 6.44], [-4.778, 3.245, 6.425], [-7.974, 3.246, 6.425], [-1.593, 3.24, 6.466], [-6.376, 2.6, 7.318], [-6.376, 0.649, 7.353], [0.005, 0.645, 7.346], [-3.194, 0.646, 7.347], [-9.545, 2.6, 7.362], [-3.206, 2.6, 7.361], [-6.375, 3.276, 9.138], [-9.534, 5.206, 9.183], [-3.217, 5.204, 9.181], [-6.375, 5.221, 9.216], [-3.235, 3.252, 9.236], [-9.514, 3.254, 9.234], [-1.591, 2.598, 10.038], [-1.594, 0.65, 10.014], [-7.971, 0.66, 10.12], [-4.78, 0.659, 10.118], [-7.894, 2.592, 10.139], [-4.855, 2.591, 10.138], [-1.578, 0.051, 12.012], [-6.357, 2.956, 12.298], [-1.535, 2.643, 12.438], [-8.356, 0.172, 12.464], [-4.364, 0.162, 12.458], [-8.711, 2.77, 13.874], [-3.958, 2.764, 13.838], [-6.336, 1.38, 14.517], [-1.561, 1.598, 14.852], [-1.558, 4.202, 14.513], [-6.332, 3.962, 14.951], [-8.717, 0.161, 15.493], [-3.954, 0.166, 15.486], [-8.82, 2.714, 16.942], [-3.869, 2.724, 16.927], [-6.336, 0.552, 17.064], [-1.554, 0.007, 16.943], [-8.696, 0.069, 18.481], [-3.973, 0.077, 18.47], [-6.335, 3.585, 18.666], [-1.553, 3.984, 19.248], [-6.334, 0.988, 19.77], [-1.551, 1.39, 19.176], [-8.698, 2.636, 19.929], [-3.971, 2.64, 19.918], [-8.928, 0.043, 21.469], [-3.753, 0.047, 21.453], [-6.335, 3.253, 21.306], [-1.553, 2.642, 21.497]]}, "structure_relaxed_in_r2scan": {"lattice_angstrom": [[0.0, 5.194, 0.0], [-9.565, 0.0, 0.0], [1.6, -0.222, 38.136]], "species": ["Pd", "Pd", "Pd", "Pd", "Pd", "Pd", "Pd", "Pd", "Pd", "La", "La", "Pd", "N", "Ga", "Ga", "N", "N", "Ga", "Ga", "N", "N", "N", "Ga", "Ga", "Ga", "N", "Ga", "Ga", "N", "N", "N", "N", "N", "Ga", "Ga", "Ga", "Ga", "N", "Ga", "N", "Ga", "N", "Ga", "N", "Ga", "N", "Ga", "N", "Ga", "N", "Ga", "N", "Ga", "N", "Ga", "N", "Ga", "N", "Ga", "N", "Ga", "N", "Ga", "N", "Ga", "N", "Ga", "N", "Ga", "N", "Ga", "N", "Ga", "N", "Ga", "N", "Ga", "N", "Ga", "N", "Ga", "N", "Ga", "N", "Ga", "Ga", "Ga", "N", "N", "N", "Ga", "N", "N", "N", "Ga", "Ga", "N", "Ga", "Ga", "Ga", "N", "N", "Ga", "N", "N", "N", "Ga", "Ga", "Pd", "Pd", "Pd", "La", "La", "Pd", "Pd", "Pd", "Pd", "Pd", "Pd", "Pd", "Pd", "La", "La", "Pd", "Pd", "Pd", "Pd", "Pd", "Pd", "Pd", "Pd", "Pd", "Pd", "La", "La", "Pd", "Pd"], "cartesian_positions_angstrom": [[-0.744, 2.84, -15.213], [-5.58, 2.845, -15.226], [-7.941, 1.273, -15.24], [-3.165, 1.557, -14.347], [-3.164, 4.143, -14.317], [-7.946, 3.908, -14.257], [-0.819, 0.235, -13.56], [-5.524, 0.234, -13.59], [-7.948, 0.697, -12.529], [-0.487, 2.871, -12.232], [-5.812, 2.866, -12.255], [-3.187, 0.361, -12.008], [-7.974, 3.199, -10.187], [-1.612, 5.158, -10.069], [-4.761, 5.16, -10.067], [-4.823, 3.233, -10.077], [-1.549, 3.231, -10.078], [-7.969, 5.152, -10.197], [-3.185, 2.618, -9.251], [0.004, 0.637, -9.226], [-6.377, 0.638, -9.226], [-3.186, 0.664, -9.163], [-9.515, 2.594, -9.153], [-6.428, 2.596, -9.162], [0.004, 5.186, -7.361], [-3.188, 3.231, -7.366], [-6.379, 5.185, -7.362], [-3.188, 5.175, -7.321], [-9.554, 3.235, -7.329], [-6.388, 3.234, -7.334], [-7.97, 0.64, -6.447], [-1.587, 0.638, -6.44], [-4.788, 0.638, -6.441], [-1.6, 2.595, -6.441], [-4.777, 2.595, -6.443], [-7.97, 2.594, -6.412], [-4.785, -0.002, -4.594], [-4.783, 3.236, -4.603], [-1.592, -0.002, -4.593], [-1.594, 3.236, -4.602], [-7.971, 0.0, -4.596], [-7.971, 3.24, -4.588], [-6.377, 2.599, -3.682], [-6.377, 0.642, -3.682], [-3.188, 2.599, -3.682], [-3.188, 0.642, -3.682], [0.0, 2.599, -3.682], [0.0, 0.642, -3.682], [-3.188, 0.002, -1.841], [-3.188, 3.239, -1.841], [0.0, 0.002, -1.841], [0.0, 3.239, -1.841], [-6.377, 0.002, -1.841], [-6.377, 3.239, -1.841], [-4.783, 2.599, -0.92], [-4.783, 0.642, -0.92], [-1.594, 2.599, -0.92], [-1.594, 0.642, -0.92], [-7.971, 2.599, -0.92], [-7.971, 0.642, -0.92], [-1.594, 0.002, 0.92], [-1.594, 3.239, 0.92], [-7.971, 0.002, 0.92], [-7.971, 3.239, 0.92], [-4.783, 0.002, 0.92], [-4.783, 3.239, 0.92], [-3.188, 2.599, 1.841], [-3.188, 0.642, 1.841], [0.0, 2.599, 1.841], [0.0, 0.642, 1.841], [-6.377, 2.599, 1.841], [-6.377, 0.642, 1.841], [0.0, 0.002, 3.682], [0.0, 3.239, 3.682], [-6.377, 0.002, 3.682], [-6.377, 3.239, 3.682], [-3.188, 0.002, 3.682], [-3.188, 3.239, 3.682], [-1.594, 2.602, 4.614], [-1.594, 0.644, 4.598], [-7.974, 2.598, 4.591], [-7.969, 0.645, 4.589], [-4.78, 2.598, 4.591], [-4.784, 0.645, 4.589], [-7.963, 5.203, 6.428], [-4.789, 5.203, 6.428], [-1.593, 5.206, 6.442], [-4.775, 3.249, 6.422], [-7.977, 3.249, 6.422], [-1.593, 3.246, 6.47], [-6.376, 2.602, 7.31], [-6.376, 0.655, 7.346], [0.012, 0.654, 7.332], [-3.199, 0.654, 7.331], [-9.547, 2.605, 7.374], [-3.204, 2.605, 7.374], [-6.374, 3.284, 9.117], [-9.533, 5.224, 9.178], [-3.216, 5.223, 9.176], [-6.375, 5.232, 9.217], [-3.236, 3.265, 9.238], [-9.512, 3.265, 9.238], [-1.591, 2.641, 10.104], [-1.592, 0.697, 9.966], [-7.969, 0.667, 10.124], [-4.78, 0.666, 10.124], [-7.88, 2.61, 10.144], [-4.868, 2.609, 10.144], [-1.588, -0.264, 11.817], [-6.362, 2.985, 12.316], [-1.564, 2.33, 12.521], [-8.392, 0.247, 12.47], [-4.337, 0.24, 12.467], [-8.724, 2.821, 13.901], [-3.971, 2.818, 13.888], [-6.348, 1.402, 14.53], [-1.563, 1.717, 15.05], [-1.563, 4.289, 14.379], [-6.344, 3.991, 14.979], [-8.725, 0.178, 15.497], [-3.962, 0.179, 15.492], [-8.864, 2.717, 16.954], [-3.832, 2.719, 16.944], [-6.343, 0.63, 17.107], [-1.56, -0.085, 16.931], [-8.69, 0.037, 18.491], [-3.992, 0.039, 18.484], [-6.343, 3.536, 18.607], [-1.558, 3.931, 19.256], [-6.34, 0.92, 19.866], [-1.558, 1.336, 19.182], [-8.686, 2.6, 19.923], [-3.996, 2.604, 19.915], [-8.983, 0.011, 21.452], [-3.694, 0.015, 21.439], [-6.341, 3.321, 21.277], [-1.558, 2.604, 21.506]]}}], "notes_on_the_results": {"notes": ["the search could add or remove atoms at the chemical potentials given, as if from a reservoir, and the interface energy includes what that gained; had the two crystals been their only source, with pure elements left over, the same cells would give 1.29 J/m², or less if those elements reacted in turn"]}, "run_times": ["structure search with the learned potential PET-MAD, 4 runs (137 to 188 atoms): 771 to 1,193 s each on 16 vCPUs (AMD EPYC).", "r²SCAN relaxation in our DFT code, 4 runs (137 to 188 atoms): 340 to 612 s each on 16 vCPUs (AMD EPYC).", "r²SCAN single point in our DFT code (179 atoms): 1,470 s on 16 vCPUs (Intel Xeon).", "r²SCAN single point in our DFT code, 3 runs (137 to 188 atoms): 232 to 337 s each on 16 vCPUs (AMD EPYC)."]}